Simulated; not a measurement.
{"formula": "Ta2NiRh", "space_group": "I4/mmm", "property": "orbital make-up of the electronic states", "method": {"name": "r²SCAN, with Löwdin's projections of the states", "program": "our DFT code", "known_error": "In our tests on 61 crystals, our DFT code and VASP agreed within 0.05 eV on a centre and 1 point on a share nine times in ten, but another choice of orbitals often changes a share by 10 to 60% of itself, and typically moves a centre by 0.1 eV, or by 0.3 for an early metal's d and 0.7 for a metal's p."}, "notes": ["Our DFT code projects the states on free atoms' orbitals, made orthogonal by Löwdin's method, and our own script averages over energy, so counts and shares are approximate.", "A shell's centre is the mean energy of the middle 80% of its filled states, over all its element's atoms, and its marks are the means around their 10% and 90% points. Its count includes its share of the bonds, so a formally empty shell has one too.", "Energies are from the Fermi level, and states are counted down to −12 eV, or −17 for Ta 5d. A shell may have gaps between its marks, so its centre is a mean and needn't be a level. Weight in a distant band can pull a mark far out, and the centre too.", "Densities of states are of both spins, and are converged to about 5%, except beside narrow peaks and in dips. Those at the Fermi level are averaged over about 0.1 eV, so beside a steep edge they take in its tail.", "The rest of the states lies in shells that aren't named, such as most elements' outer s, or in no orbital, as between the atoms. Most metals' empty p shells aren't projected on, so their neighbours' counts and shares take in part of that weight.", "These states are calculated without spin–orbit coupling, which would split Ta 5d."], "structure": {"cell": {"a": 3.928, "c": 7.698}, "sites": [["Ta", "4d", 0, 0.5, 0.25], ["Ni", "2a", 0, 0, 0], ["Rh", "2b", 0, 0, 0.5]], "relaxed_in": "r²SCAN", "starting_structure": "a calculated one from the Alexandria database"}, "values": {"filled_shells": {"Ta 5d": {"electrons_per_atom": 4.0, "centre_eV": -2.64, "lower_mark_eV": -5.1, "upper_mark_eV": -0.5}, "Ni 3d": {"electrons_per_atom": 8.8, "centre_eV": -2.2, "lower_mark_eV": -3.9, "upper_mark_eV": -1.1}, "Rh 4d": {"electrons_per_atom": 8.2, "centre_eV": -3.4, "lower_mark_eV": -5.0, "upper_mark_eV": -1.4}}, "states_at_the_fermi_level_per_eV_per_atom": 0.7, "mean_states_per_eV_per_atom_in_ranges_from_the_fermi_level": {"−1.5 to 0 eV": 0.98, "−0.3 to 0 eV": 0.7, "0 to 0.3 eV": 0.74, "0 to 1.5 eV": 0.72}, "shares_at_the_fermi_level_percent": {"Ta 5d": 58, "Rh 4d": 17, "Ni 3d": 16, "the rest": 10}, "states_at_the_fermi_level_per_eV_per_atom_of_its_element": {"Ta 5d": 0.81, "Ni 3d": 0.43, "Rh 4d": 0.47}}, "ground_state": {"method": "r²SCAN", "program": "our DFT code", "energy_above_hull_meV_per_atom": 94, "magnetic_order": "none"}, "notes_on_the_results": {"notes": ["Within 1.5 eV of the Fermi level the density of states, per eV and atom and averaged over about 0.1 eV, is highest (1.35) at the lower end of that range. Within 1.5 eV of the Fermi level it is lowest (0.59) at +0.90 eV."]}, "run_times": {"this_property": ["Our DFT code, r²SCAN single point with density of states (4 atoms, 10×10×10 k-mesh, 19×19×19 k-mesh for the density of states): 34 s on 4 vCPUs (Intel Xeon)."]}}